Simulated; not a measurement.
{"reaction": "RuCl3 + NH3 → RuCl2(NH2) + HCl", "what": "Exchange of Cl in ruthenium trichloride with NH3, in the gas", "ligands": {"NH2": "amido"}, "about": "Each species is calculated as one uncharged molecule in vacuum, in its lowest form found, whatever its form in a real solid, liquid or vapour. Molecules are chosen to fill series, and some have never been made.", "series": ["Exchange of Cl in MCl3 with NH3, in the gas", "Exchange of X in RuX3 with NH3, in the gas", "Exchange of Cl in RuCl3 with a co-reactant, in the gas"], "method": {"program": "The DFT code, in Gaussian basis sets, with all electrons and scalar relativity (X2C).", "structures": "Shapes, conformers and spins were searched with the learned potential OrbMol-v2. The lowest few of each spin were then relaxed in PBE0-D3(BJ), which also gave the harmonic vibrations. That used x2c-TZVPPall on C and H, and the energies' basis on other atoms.", "energies": "Single points on those structures, each with a search for lower electronic states, in x2c-TZVPPall (quadruple zeta from K on) with added diffuse functions, and with no counterpoise correction. Open shells are unrestricted, and so is a singlet where that lowers it. Each species has the spin that is lowest in ωB97M-V, which is the main method. ωB97M(2) is a double hybrid. Its second-order term can fail badly for a partly filled d shell, above all in the first row.", "CCSD(T)": "On restricted Hartree–Fock orbitals, in x2c-TZVPPall, plus MP2's change on going to x2c-QZVPPall with added diffuse functions. Hf to Hg instead have cc-pwCVTZ-PP and cc-pwCVQZ-PP, with core potentials. The valence is correlated, with any shells just under it, and the rest is frozen. It isn't extrapolated to a complete basis. Where CCSD(T)'s reference wasn't Hartree–Fock's lowest determinant, both runs of MP2 kept that reference, by maximum overlap. ", "thermal_terms": "An ideal gas at 1 bar, of rigid rotors with PBE0-D3(BJ)'s unscaled harmonic vibrations. The entropy of modes under about 100 cm⁻¹ is damped by Grimme's formula. Only one conformer counts, so entropies and free energies of floppy molecules are rough. All the methods share these terms, and the spin–orbit shift.", "charges_and_bond_orders": "Intrinsic charges and spin populations come from the DFT code's own form of intrinsic atomic orbitals, and bond orders are Wiberg–Mayer indices in similar orbitals.", "spin_orbit_coupling": "Its shift is that of self-consistent two-component PBE0, in a triple-zeta basis with spin–orbit core potentials on heavy atoms. A light degenerate radical has its first-order lowering instead, and a free F, Cl or Br atom has its hydride's shift plus that lowering (an atom's from the DFT code's built-in PBE atom)."}, "check_against_measurements": "This reaction counts as unchecked, as the check had too few cases like it. On 30 measured exchange enthalpies (nearly all the mean, per ligand, of replacing all of a centre's halides, methyls or hydrides with HF or water), ωB97M-V is off by a mean of 5 kJ/mol (11%), and passes the marks that were set beforehand.", "check_of_the_search": "Of 139 random reactions that were searched again, with 2.5 times the effort and other random starts, 0 of 263 species and 2 of 32 saddles came out over 4 kJ/mol lower. The largest fall in a barrier was 41 kJ/mol (13%). The reaction enthalpies moved by a mean of 0.1 kJ/mol (0.04%). That leaves out 1 whose repeat hadn't ended.", "doubts": ["Some of these results are doubtful; see the notes after them."], "products_less_reactants": {"enthalpy_at_298_K_kJ_per_mol": {"ωB97M-V": 25.6, "PBE0-D3(BJ)": 35.9, "r²SCAN-D4": 47.5, "ωB97M(2)": 20.8, "CCSD(T)": 28.0}, "agreement": "The 5 values agree on its sign. They span 27 kJ/mol, or 104% of ωB97M-V's.", "its_parts_kJ_per_mol": {"ωB97M-V electronic energy": 35.7, "spin–orbit shift": -2.1, "PBE0-D3(BJ) zero-point energy": -6.9, "heating to 298 K": -1.1}, "PBE0-D3(BJ)_entropy_at_298_K_J_per_mol_K": -18, "ωB97M-V_Gibbs_energy_at_1_bar_kJ_per_mol": {"298 K": 31, "500 K": 33, "700 K": 35}, "D3(BJ)_dispersion's_part_of_PBE0's_value_kJ_per_mol": 0.2}, "barrier": {"path": "One step, in the reactant's spin, in which one molecule of the co-reactant binds to the centre, and passes a hydrogen to the leaving ligand's donor atom. No other mechanism was searched, and one may be faster. No saddle in the product's spin was searched, nor the crossing to it, so the real rate may be higher or lower by powers of ten. Any complex of the two reactants isn't calculated here. Where a Lewis acid meets a base such as NH3 or H2O, the barrier from their complex can be higher by 100 kJ/mol or more.", "no_result": "The learned potential OrbMol-v2 found a saddle point, but neither PBE0-D3(BJ) nor ωB97M-V gave one from it that joins these reactants and products. That doesn't show that there is none."}, "species": [{"species": "RuCl3", "name": "ruthenium trichloride", "formula": "Cl3Ru", "spin": "quartet", "⟨S²⟩_in_ωB97M-V": 3.768, "spins_tried": ["doublet", "quartet", "sextet"], "electronic_energies_of_other_low_spins_over_this_one_kJ_per_mol": {"sextet": {"ωB97M-V": 38.8, "PBE0-D3(BJ)": 29.3, "r²SCAN-D4": 30.5, "ωB97M(2)": 42.1}, "doublet": {"ωB97M-V": 37.7, "PBE0-D3(BJ)": 43.3, "r²SCAN-D4": 49.8, "ωB97M(2)": 35.3}}, "starts_relaxed": {"by the learned potential": 54, "by DFT, until clearly higher": 15}, "in_PBE0-D3(BJ)": {"bonds_to_the_centre": [{"ligand": "Cl", "count": 1, "distances_Å": {"Ru–Cl": 2.165}, "bond_order": 1.06, "relaxed_force_constant_N_per_m": 272, "ligand's_intrinsic_charge_e": -0.22}, {"ligand": "Cl", "count": 2, "distances_Å": {"Ru–Cl": 2.204}, "bond_order": 0.86, "relaxed_force_constant_N_per_m": 256, "ligand's_intrinsic_charge_e": -0.36}], "angles_degrees": {"Cl–Ru–Cl": [105, 151]}, "centre's_charge_e": {"intrinsic": 0.94, "Bader": 1.19}, "centre's_intrinsic_spin_population": 2.42, "dipole_moment_D": 0.6, "highest_filled_level_eV": -7.97, "orbital_gap_eV": 3.34, "zero_point_energy_kJ_per_mol": 9.0, "entropy_at_298_K_J_per_mol_K": 353, "strongest_harmonic_infrared_bands_[cm⁻¹,km/mol]": [[106, 1], [376, 2], [422, 50], [434, 138]], "atoms_Å": "Ru 0.000 0.000 0.000; Cl -0.493 1.123 -1.784; Cl -1.819 0.102 1.240; Cl 2.072 -0.678 -0.325"}}, {"species": "NH3", "name": "ammonia", "formula": "H3N", "smiles": "N", "spin": "singlet"}, {"species": "RuCl2(NH2)", "name": "amidodichlororuthenium", "formula": "H2Cl2NRu", "spin": "doublet", "⟨S²⟩_in_ωB97M-V": 0.753, "spins_tried": ["doublet", "quartet", "sextet"], "electronic_energies_of_other_low_spins_over_this_one_kJ_per_mol": {"quartet": {"ωB97M-V": 17.1, "PBE0-D3(BJ)": 11.0, "r²SCAN-D4": 0.6, "ωB97M(2)": 21.7}}, "starts_relaxed": {"by the learned potential": 78, "by DFT, until clearly higher": 15}, "in_PBE0-D3(BJ)": {"bonds_to_the_centre": [{"ligand": "Cl", "count": 2, "distances_Å": {"Ru–Cl": 2.208}, "bond_order": 0.79, "relaxed_force_constant_N_per_m": 254, "ligand's_intrinsic_charge_e": -0.39}, {"ligand": "NH2", "count": 1, "distances_Å": {"Ru–N": 1.805}, "bond_order": 1.22, "relaxed_force_constant_N_per_m": 481, "ligand's_intrinsic_charge_e": -0.09}], "angles_degrees": {"Cl–Ru–Cl": [126], "Cl–Ru–N": [117]}, "centre's_charge_e": {"intrinsic": 0.87, "Bader": 1.16}, "centre's_intrinsic_spin_population": 1.04, "dipole_moment_D": 4.04, "highest_filled_level_eV": -6.69, "orbital_gap_eV": 3.33, "zero_point_energy_kJ_per_mol": 74.8, "entropy_at_298_K_J_per_mol_K": 341, "strongest_harmonic_infrared_bands_[cm⁻¹,km/mol]": [[434, 71], [586, 164], [778, 63], [3498, 57], [3609, 35]], "atoms_Å": "Ru 0.000 0.000 0.000; Cl 0.610 -2.111 -0.221; Cl 1.147 1.755 -0.693; N -1.574 0.319 0.824; H -1.661 0.454 1.825; H -2.458 0.381 0.331"}}, {"species": "HCl", "name": "hydrogen chloride", "formula": "HCl", "smiles": "Cl", "spin": "singlet"}], "notes_on_the_results": {"doubts": ["In ωB97M-V the quartet of RuCl2(NH2) is only 17 kJ/mol higher, which is too little to be sure of its spin.", "The DFT code warned of RuCl3 in CCSD(T) (reference not lowest), so that method's value is less sure."]}, "run_times": ["search over shapes, conformers and spins, with the learned potential OrbMol-v2, 4 runs (2 to 6 atoms): 9 to 61 s each on 4 vCPUs (AMD EPYC).", "PBE0-D3(BJ) relaxations and vibrations, in the DFT code, 4 runs (2 to 6 atoms): 4 to 2,424 s each on 4 vCPUs (AMD EPYC).", "single points in four functionals, with PBE0's charges and bond orders, in the DFT code, 7 runs (2 to 6 atoms): 8 to 174 s each on 4 vCPUs (AMD EPYC).", "PBE0 single points without and with spin–orbit coupling, in the DFT code, 4 runs (2 to 6 atoms): 3 to 50 s each on 4 vCPUs (AMD EPYC).", "CCSD(T) in a triple-zeta basis, and MP2 in a quadruple-zeta one, in the DFT code, 3 runs (4 to 6 atoms): 238 to 363 s each on 8 vCPUs (AMD EPYC).", "CCSD(T) in a triple-zeta basis, and MP2 in a quadruple-zeta one, in the DFT code, 2 runs (2 to 4 atoms): 3 s each on 4 vCPUs (AMD EPYC).", "search for the saddle point, with the learned potential OrbMol-v2 (8 atoms): 52 s on 4 vCPUs (AMD EPYC).", "PBE0-D3(BJ) saddle search and vibrations, in the DFT code (8 atoms): 605 s on 4 vCPUs (AMD EPYC).", "ωB97M-V saddle search, relaxations and vibrations, in the DFT code (8 atoms): 244 s on 8 vCPUs (AMD EPYC)."]}